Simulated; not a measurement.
{"formula": "Cs2AgF4", "space_group": "I4/mmm", "property": "band gap", "method": {"name": "HSE06, without phonons or spin–orbit coupling", "program": "dft", "known_error": "We have no test on such magnets, and in our tests on 44 magnetic insulators of 3d metals HSE06 missed the measured gap by 0.7 eV on average."}, "notes": ["The least direct gap is taken within one spin.", "Coordinates of k are in the reciprocal axes of the conventional cell.", "The remaining notes are on the crystal's structure and ground state.", "A real form can lie above another if it is made at high pressure or temperature. DFT can also misrank two forms, as r²SCAN puts rutile above anatase, and hcp Co above bcc.", "Without a U, r²SCAN can turn an insulating oxide or halide with moments into a metal.", "r²SCAN can give a metal moments that are too large, or that the real one lacks, and can choose the wrong order."], "caution": "The crystal's structure or ground state is in some doubt; see the notes after the results.", "values": {"band_gap_eV": 0.32, "gap_type": "indirect", "valence_top_at": "zone-boundary point k = (0.5, 0.5, 0.5)", "conduction_bottom_at": "zone-boundary point k = (0, 0, 1)", "least_direct_gap_eV": 1.53, "least_direct_gap_at": "zone-boundary point k = (0.5, 0.5, 0)", "sizes_of_the_largest_moments_within_atomic_spheres_μB": {"Ag": 0.62, "F": 0.12}}, "measured": ["Measured on Cs2AgF4 (phase not stated): optical gap 2.2 eV (optical absorption).", "Measured on Cs2AgF4 (phase not stated): optical gap 2.2 eV (charge-transfer absorption, optical absorption)."], "structure": {"cell": {"a": 4.501, "c": 14.425}, "sites": [["Cs", "4e", 0, 0, 0.3564], ["Ag", "2a", 0, 0, 0], ["F", "4c", 0, 0.5, 0], ["F", "4e", 0, 0, 0.1485]], "relaxed_in": "r²SCAN", "starting_structure": "a calculated one from the Materials Project"}, "ground_state": {"method": "r²SCAN", "program": "dft", "energy_above_hull_meV_per_atom": 12, "band_gap_eV": 0.0, "magnetic_order": "ferromagnetic", "kind_of_order_is_decided_in_this_method": false}, "notes_on_the_results": {"notes": ["Both edges belong to the minority spin.", "The remaining notes are on the crystal's structure and ground state.", "The crystal lies 12 meV per atom above another structure of this formula, one from the Materials Project in space group Cmce.", "The magnetic order is undecided, since the lowest states are too close to rank with confidence.", "The Ag ions lie on a symmetry axis and, by a rough count from the net moment, may have their d level partly filled, and no run started from a Jahn–Teller distortion that alternates from ion to ion. So r²SCAN could have missed a gap that needs such a distortion, or an order of the orbitals or charges."]}, "run_times": {"this_property": ["HSE06 single point with band energies, 2 runs (7 atoms, 147 k-points, spin-polarised): 36 s (bands at 5 k-points) and 44 s (bands at 4 k-points) on 16 vCPUs (AMD EPYC).", "PBEsol+U single point, 2 runs (7 atoms, 25 k-points, spin-polarised): 5 to 6 s each on 4 vCPUs (AMD EPYC).", "PBEsol+U search for the lowest filling of the orbitals (7 atoms, 25 k-points, spin-polarised, light settings): 4 s on 4 vCPUs (AMD EPYC).", "HSE06 single point with band energies (7 atoms, 147 k-points, bands at 5 k-points, spin-polarised): 2.7 min on 16 vCPUs (AMD EPYC).", "Together these used 65 vCPU-minutes."]}}